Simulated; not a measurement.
{"step": "Al–O + H₂O → Al–OH + H–O, on a path that also includes another move of the atoms", "site": "one of the stack's own Al–O bonds", "place": "2.9 Å into the amorphous Al₂O₃ from interface 1, amorphous InGaZn₄O₇ under amorphous Al₂O₃", "stack": "amorphous Al₂O₃ on amorphous InGaZn₄O₇", "model": "The clean cell has 273 atoms and is 11.0 × 11.0 Å in the plane. It repeats 14 Å of amorphous InGaZn₄O₇ and 11 Å of amorphous Al₂O₃, with no vacuum. The periodic stack has 14 Å of amorphous InGaZn₄O₇ and 11 Å of amorphous Al₂O₃, with two abrupt interfaces and no hydrogen. Both glasses were melted and quenched together, with walls to keep their cations from mixing, on the learned potential NEP89, and then annealed on the learned potential PET-MAD, while a restraint kept the layers from polarising along the normal. This one was chosen from 10 that r²SCAN relaxed, by their energies, gaps, built-in fields and odd coordinations. r²SCAN aged it by keeping whichever of 490 local disturbances lowered it, and relaxed its atoms and its period at a fixed area. The disorder of so small a cell leaves a built-in field of about 0.6 V/nm in the amorphous Al₂O₃, in r²SCAN. It is one model of many possible local structures.", "method": "Plane-wave PAW DFT in our DFT code, with waves that fade out about a cutoff of 510 eV and end at 561, the one k-point (¼, ¼, ¼) and 0.01 eV of Gaussian smearing. A model of springs sketched routes for this step, with its possible partners and the sides from which they meet. PET-MAD and another learned potential followed those, and proposed 2 routes. The meta-GGA r²SCAN took a single point at each one's top, and relaxed the ends of each, with all atoms free in a fixed lattice. It ran a climbing-image nudged elastic band of five inner images on 1 of them. The screened hybrid HSE06 then relaxed that route's ends and band again. The values in the double range-separated hybrid HISS are single points on HSE06's structures. The values in r²SCAN+rVV10 and the GGA RPBE are single points on r²SCAN's structures. The periodic images of each stage's fitted dipole are removed by this study's own model of layered dielectrics. Every functional's start, top and end were solved with a search for lower electronic states. This is one step at one site of one model, and another mechanism can be lower. The energies have no vibrations, tunnelling or temperature.", "known_errors": "Against 10 measured activation energies of H₂'s reaction with dangling bonds and of the H's loss, with zero-point terms, HSE06 was 0.35 eV off on average (16% of their size). That missed our marks, but beat predicting no change between like cases. The others' mean misses were: HISS 0.36 eV (17%), r²SCAN 0.39 eV (18%). At the Si and Ge of a channel, its barriers counted from H₂ in the gas were on average 0.33 eV too low (21%), and its energies to free an H atom 0.48 eV too high (18%). Some of the measured barriers count from H₂ dissolved in the oxide, which could move that first error by 0.1 eV (6%) either way. Those are all in Si, SiGe, SiC or SiO₂, and no other material's, passivant's or step's energy was checked. In 162 cases drawn at random, a wider search from another seed found a top over 0.1 eV lower in r²SCAN for 11, by up to 1.05 eV (65% of its barrier). In 124 cases, VASP's r²SCAN barrier on the same structures differed by 0.01 eV on average (0.9%).", "notes": ["In HSE06 and r²SCAN no part of the molecule ends on the bond's own Al149.", "In HSE06 the path passes a well of at least 0.28 eV, so it is more than one step, and only one of its tops was climbed.", "In r²SCAN the path passes a well of at least 0.29 eV, so it is more than one step, and only one of its tops was climbed."], "conventions": "The reaction energy is the end's less the start's. Each is this route's own local minimum, with the reactants or the products side by side, and their lowest form can lie well under it. Atoms keep their numbers in the clean stack, but for added ones and the site's own H, which follow those, and z runs across the layers. Each near atom is given in one periodic image, so a bond may cross the cell's edge. An IAO charge is an atom's charge in our DFT code's intrinsic atomic orbitals.", "bonds_in_HSE06": {"broken": ["Ga9–O104", "Al149–O257", "Al163–O274", "O274–H276"], "formed": ["Al160–O274", "Al174–O274", "Al180–O213", "O257–H276"]}, "reaction_energy_eV": {"HSE06": 0.38, "HISS": 0.31, "r²SCAN": 0.43, "r²SCAN+rVV10": 0.45, "RPBE": 0.59}, "paths": {"HSE06": {"distance_along_it_angstrom": [0.0, 1.15, 2.36, 3.76, 5.1, 6.71, 8.08], "uncorrected_energy_eV": [0.0, 0.49, 1.17, 0.99, 0.64, 0.92, 0.38], "lengths_angstrom": {"Ga9–O104": [2.18, 2.24, 2.25, 2.3, 2.31, 2.35, 2.66], "Al149–O257": [1.92, 1.91, 2.0, 2.09, 2.16, 2.31, 3.04], "Al149–O274": [4.42, 4.29, 4.22, 3.83, 3.6, 3.47, 3.45], "Al160–O274": [3.35, 3.18, 2.34, 1.98, 1.95, 2.02, 1.88], "Al163–O274": [1.87, 1.91, 2.62, 3.09, 3.34, 3.52, 3.83], "Al174–O274": [3.67, 3.58, 2.92, 2.15, 1.92, 1.95, 1.92], "Al180–O213": [2.3, 2.04, 1.98, 2.0, 1.99, 1.97, 1.93], "O257–H276": [2.94, 2.95, 2.76, 2.57, 2.51, 1.53, 1.01], "O274–H276": [1.0, 1.03, 1.0, 0.98, 0.97, 1.0, 1.45]}}, "r²SCAN": {"distance_along_it_angstrom": [0.0, 1.17, 2.38, 3.94, 5.1, 6.69, 8.09], "uncorrected_energy_eV": [0.0, 0.49, 1.2, 0.92, 0.66, 0.95, 0.43], "lengths_angstrom": {"Ga9–O104": [2.15, 2.2, 2.21, 2.26, 2.26, 2.3, 2.63], "Al149–O257": [1.92, 1.91, 2.0, 2.11, 2.15, 2.29, 3.04], "Al149–O274": [4.43, 4.3, 4.22, 3.79, 3.6, 3.48, 3.45], "Al160–O274": [3.37, 3.19, 2.34, 1.98, 1.97, 2.03, 1.89], "Al163–O274": [1.87, 1.92, 2.64, 3.14, 3.34, 3.52, 3.84], "Al174–O274": [3.69, 3.57, 2.91, 2.07, 1.93, 1.95, 1.92], "Al180–O213": [2.29, 2.04, 1.98, 2.0, 1.99, 1.97, 1.93], "O257–H276": [2.94, 2.95, 2.75, 2.56, 2.52, 1.55, 1.01], "O274–H276": [1.01, 1.04, 1.01, 0.98, 0.98, 1.01, 1.44]}}}, "hydrogen's_vibrations_in_r²SCAN": {"moving_atoms_with_all_others_held": ["H276"], "harmonic_modes_per_cm": {"start": [908, 1412, 2717], "top": [1088, 1381, 2726], "end": [920, 1259, 2698]}, "note": "The top's unstable mode needs atoms that are held here, so it isn't among these, and the top's zero-point term keeps a mode too many.", "zero_point_energy_to_add_eV": {"barrier": {"H": 0.01, "D": 0.007}, "reverse_barrier": {"H": 0.02, "D": 0.014}, "reaction_energy": {"H": -0.01, "D": -0.007}}}, "electrons_in_HSE06": {"gap of amorphous InGaZn₄O₇, eV": 2.47, "start": {"iao_charges": {"O274": -0.69, "H275": 0.37, "H276": 0.37, "Al149": 1.3, "O257": -0.91}}, "top": {"iao_charges": {"O274": -0.7, "H275": 0.36, "H276": 0.36, "Al149": 1.3, "O257": -0.89}}, "end": {"iao_charges": {"O274": -0.73, "H275": 0.37, "H276": 0.39, "Al149": 1.34, "O257": -0.82}}}, "ends_in_HSE06": {"start": [{"atom": "O274", "bonds_angstrom": {"H275": 0.996, "H276": 1.002, "Al163": 1.871}, "bond_angles_degrees": [112.9, 115.2, 124.7]}, {"atom": "H275", "bonds_angstrom": {"O274": 0.996}}, {"atom": "H276", "bonds_angstrom": {"O274": 1.002}}, {"atom": "Al149", "bonds_angstrom": {"O262": 1.795, "O228": 1.819, "O232": 1.836, "O216": 1.907, "O257": 1.915}}, {"atom": "O257", "bonds_angstrom": {"Al161": 1.796, "Al163": 1.798, "Al149": 1.915}, "bond_angles_degrees": [91.5, 113.2, 142.1]}], "end": [{"atom": "O274", "bonds_angstrom": {"H275": 0.963, "Al160": 1.88, "Al174": 1.922}, "bond_angles_degrees": [100.7, 114.7, 117.5]}, {"atom": "H275", "bonds_angstrom": {"O274": 0.963}}, {"atom": "H276", "bonds_angstrom": {"O257": 1.006}}, {"atom": "Al149", "bonds_angstrom": {"O216": 1.751, "O262": 1.756, "O228": 1.762, "O232": 1.763}, "bond_angles_degrees": [90.4, 99.0, 100.1, 105.3, 110.7, 149.1]}, {"atom": "O257", "bonds_angstrom": {"H276": 1.006, "Al163": 1.75, "Al161": 1.837}, "bond_angles_degrees": [94.7, 118.1, 140.0]}]}, "near_atoms_in_HSE06_angstrom": {"start": {"H276": [-0.22, 0.09, -0.24], "O274": [0.49, -0.27, -0.85], "O137": [-1.56, 0.66, 0.16], "H275": [1.41, -0.01, -0.57], "O134": [-0.25, -0.89, 1.95], "O220": [0.8, 1.64, 1.11], "Al160": [0.85, 0.42, 2.4], "Al179": [-0.87, 2.13, 0.69], "Al157": [-2.16, 0.05, -1.34], "O94": [-1.38, -1.41, -1.99], "Al161": [-0.54, -2.35, 1.03], "O257": [0.69, -2.7, -0.22], "Al163": [0.37, -1.89, -1.79], "Al162": [2.39, 1.95, 0.33], "O203": [0.79, 1.78, -2.75], "O116": [1.92, -1.0, -2.67], "O213": [2.84, 0.33, -0.26], "O250": [2.61, 0.23, 2.47], "O234": [-2.14, -2.78, 0.27], "Al174": [3.58, -0.66, 1.1], "Al180": [3.43, -1.31, -1.76], "O211": [3.83, -2.0, -0.19], "O262": [-0.03, -3.79, 1.82], "O245": [0.52, -3.31, -2.91], "Al144": [0.5, 4.53, -0.73], "Al149": [1.05, -4.43, 0.54], "O243": [3.48, -2.09, 2.19], "O216": [0.61, 4.79, 1.06], "O133": [0.85, -2.59, 4.13], "Al171": [2.57, -2.27, 3.7], "O101": [-0.68, -4.96, -0.88], "O232": [2.57, -4.38, 1.57], "Ga9": [-3.24, 2.04, -3.77], "O104": [-2.88, 3.76, -2.47], "O228": [1.89, -5.23, -0.86]}, "top, those over 0.1 Å from the start": {"H276": [0.0, 0.0, 0.0], "O274": [0.96, -0.28, -0.03], "O137": [-1.37, 0.69, 0.11], "H275": [1.01, -1.26, 0.07], "O134": [-0.38, -0.95, 1.96], "O220": [0.86, 1.8, 1.18], "Al160": [0.83, 0.35, 2.23], "O94": [-1.22, -1.3, -2.0], "Al161": [-0.7, -2.42, 1.08], "O257": [0.58, -2.69, -0.24], "Al163": [0.4, -2.02, -1.9], "Al162": [2.42, 1.86, 0.25], "O203": [0.71, 1.74, -2.61], "O116": [1.79, -0.96, -2.55], "O213": [3.24, 0.41, -0.44], "O250": [2.61, 0.2, 2.35], "Al180": [3.4, -1.12, -1.69], "O211": [3.69, -2.02, -0.19], "O245": [0.55, -3.4, -2.97]}, "end, those over 0.1 Å from the start": {"H276": [1.03, -1.6, 0.05], "O274": [1.7, -1.31, 1.3], "H275": [1.53, -2.18, 1.68], "O134": [-0.62, -0.78, 1.92], "O220": [0.88, 1.49, 1.09], "Al160": [0.95, 0.12, 2.27], "Al179": [-0.77, 2.02, 0.69], "Al157": [-2.23, 0.18, -1.37], "O94": [-1.42, -1.12, -2.27], "Al161": [-0.81, -2.23, 1.02], "O257": [0.29, -2.06, -0.45], "Al163": [0.18, -1.81, -2.18], "Al162": [2.42, 1.86, 0.28], "O203": [0.62, 1.79, -2.71], "O116": [1.69, -0.87, -2.57], "O213": [2.96, 0.3, -0.37], "O250": [2.79, 0.36, 2.53], "O234": [-2.27, -2.76, 0.17], "Al174": [3.53, -0.74, 1.17], "Al180": [3.27, -1.13, -1.62], "O262": [0.06, -3.62, 1.68], "Al149": [1.17, -4.68, 0.82], "O243": [3.84, -2.14, 2.32], "O216": [0.6, 4.69, 1.17], "O133": [1.02, -2.65, 4.06], "Al171": [2.8, -2.33, 3.75], "O232": [2.64, -4.33, 1.72], "Ga9": [-3.32, 1.93, -3.89], "O104": [-2.68, 4.08, -2.46], "O228": [1.86, -5.24, -0.7]}}, "run_times": ["r²SCAN relaxation in our DFT code (273 atoms): 41 s on 16 vCPUs (AMD EPYC).", "r²SCAN single point with a search for lower states in our DFT code, 4 runs (273 to 276 atoms): 156 to 238 s each on 16 vCPUs (AMD EPYC, Intel Xeon).", "sketches of the reaction's routes from a model of springs: 4 s on 2 vCPUs (AMD EPYC).", "searches for saddles and their ends with a learned potential, and not DFT (276 atoms): 55 s on one shared H100.", "r²SCAN single point in our DFT code, 2 runs (276 atoms): 66 to 69 s each on 16 vCPUs (AMD EPYC).", "r²SCAN relaxation of a reaction's end in our DFT code, 4 runs (276 atoms): 113 to 206 s each on 16 vCPUs (AMD EPYC).", "search of the reaction's routes with the learned potential PET-MAD (276 atoms): 1,733 s on 16 vCPUs (AMD EPYC).", "r²SCAN elastic band in our DFT code (276 atoms): 1,556 s on 16 vCPUs (AMD EPYC).", "HSE06 relaxation in our DFT code (273 atoms): 400 s on 16 vCPUs (AMD EPYC).", "HSE06 single point with a search for lower states in our DFT code (273 atoms): 607 s on 32 vCPUs (AMD EPYC).", "HSE06 relaxation of a reaction's end in our DFT code (276 atoms): 17 s on one H100.", "HSE06 relaxation of a reaction's end in our DFT code (276 atoms): 22 s on one H200.", "HSE06 elastic band in our DFT code (276 atoms): 108 s on one H200.", "HSE06 single point with a search for lower states in our DFT code, 3 runs (276 atoms): 36 to 39 s each on one H200.", "HISS single point with a search for lower states in our DFT code, 3 runs (276 atoms): 54 to 58 s each on one H200.", "HISS single point with a search for lower states in our DFT code (273 atoms): 625 s on 32 vCPUs (AMD EPYC).", "RPBE single point with a search for lower states in our DFT code, 4 runs (273 to 276 atoms): 134 to 166 s each on 16 vCPUs (AMD EPYC, Intel Xeon).", "r²SCAN+rVV10 single point with a search for lower states in our DFT code, 4 runs (273 to 276 atoms): 169 to 199 s each on 16 vCPUs (AMD EPYC, Intel Xeon).", "r²SCAN displacements of hydrogen in our DFT code, 3 runs (276 atoms): 178 to 316 s each on 16 vCPUs (AMD EPYC)."]}